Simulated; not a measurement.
{"subject": "Segregation of Ti in place of Si to the coincidence interface of tetragonal MoSi2(110) with β-Si3N4(0001)", "series": ["Guests in place of Si at the coincidence interface of tetragonal MoSi2(110) with β-Si3N4(0001), in which the guest changes", "Ti in place of Si at the interfaces of MoSi2 (C11b), in which the other material or the faces that meet changes"], "method": "Plane-wave PAW r²SCAN, at a cutoff of 510 eV, with no spin–orbit coupling, zero-point energy or entropy. The periodic cell has 110 sites and one guest for every 0.53 nm² of the interface, 7.8 Å from its images. Its size is fixed, and its second interface, whose atoms are held, is 13.6 Å away across the MoSi2. The learned potential PET-MAD proposed forms at the interface from 61 starts. r²SCAN relaxed 6 of those forms, mostly the likeliest to be lowest. The perfect crystal, in a cell of 81 sites, was searched likewise. Throughout, the perfect crystal included, the guest replaces one Si atom. It may prefer another sort of site, which isn't compared here. A guest beside a vacancy wasn't tried, and a large one may lie lower there. Nor was it tried on the sites of the Si3N4 or inside that, where it may lie lower. Relaxations ran to 0.015 eV/Å, looser than the program's default, on 6 k-points with a Gaussian smearing of 0.25 eV. Each energy is a single point on 42 k-points, at a smearing of 0.15 eV, with a search for lower electronic states, extrapolated to no smearing. In those the program solves a few k-points and interpolates to the rest, which isn't its default, and the search's trials take a coarser mesh. The other cells' meshes are about as dense. The other methods are such single points on r²SCAN's lowest structures, scaled to their own volume of MoSi2: PBEsol (480 eV, lengths × 0.9978) and RPBE (480 eV, lengths × 1.0101). Neighbours are an element's atoms up to 1.25 times as far as its nearest. A segregation energy is a form's energy less that of the guest's lowest form in the perfect crystal, so a negative one means that the interface binds it. The perfect crystal's lowest form was also relaxed in r²SCAN in a cell of 432 sites. That changes its lowest energy by -0.02 eV in r²SCAN, -0.01 eV in PBEsol and -0.01 eV in RPBE, and the segregation energies count from there. Whether the guest would dissolve or precipitate isn't tested.", "known_errors": "In our tests on 6 cases at interfaces, twice the area moved the lowest segregation energy by 0.04 eV on average (8% of the mean size, and at most 0.11 eV), and the change in the work of separation by 0.07 eV on average (8% of the mean size, and at most 0.18 eV). Harder searches on other potentials found a form over 0.05 eV lower, in the bulk or at the interface, in none of 20 random cases, and on the faces in 4 of 20. None of those tests had a compound wire or SiO2. In MoSi2 and WSi2 a defect's energy can converge slowly with the cell's size. So a weak binding's sign may differ at a lower coverage. ", "lab_check": "Too few measurements could be compared to pass or fail our segregation energies at interfaces. Against the only one, a loosely measured enthalpy at Al's interface with Al₂O₃, r²SCAN bound the guest too weakly, by 57% of the measured size.", "clean_interface": {"method": "r²SCAN", "surface_cells_of_wire_and_partner": [3, 1], "angle_between_their_shortest_lattice_vectors_deg": 29.9, "wire_strain_percent": 0, "partner_principal_strains_percent": [3.1, 2.8], "wire_thickness_A": 13.6, "partner_thickness_A": 12.1, "wire_atoms_in_a_full_layer": 9, "wire_atoms_added_at_the_interface": 0, "wires_outer_layers": [{"atoms": 9, "spacing_from_the_partners_first_layer_A": 2.05}], "pairs_across_the_interface": {"Mo-N": {"shortest_A": 2.8}, "Mo-Si": {"shortest_A": 2.46, "within_3.18_A": {"pairs_per_nm2": 5.6, "mean_A": 2.51}}, "Si-N": {"shortest_A": 1.77, "within_2.18_A": {"pairs_per_nm2": 7.5, "mean_A": 1.89}}, "Si-Si": {"shortest_A": 2.51, "within_2.66_A": {"pairs_per_nm2": 7.5, "mean_A": 2.57}}}, "work_of_separation_J_m2": 2.25, "work_of_adhesion_against_a_perfect_face_J_m2": 2.25, "work_of_parting_one_layer_within_the_wire_J_m2": 3.57, "found_by": "learned potentials' searches over translations and the number of the wire's formula units, with the lowest forms relaxed in r²SCAN. The orientation and termination were chosen, and the interface was kept sharp."}, "in_the_perfect_crystal": [{"form": "in place of Si", "r²SCAN": {"site_without_the_guest": {"neighbours": "9 Si at a mean 2.88 Å and 5 Mo at a mean 2.60 Å", "Voronoi_volume_A3": 13.4}, "guest_to_neighbours_A": {"Si": [2.61, 2.66, 2.66, 2.66, 2.66, 3.17, 3.17, 3.17, 3.17], "Mo": [2.63, 2.66, 2.66, 2.66, 2.66]}, "guest_Voronoi_volume_A3": 13.9, "largest_move_of_the_host_A": 0.05, "guest_Bader_charge_e": 1.32, "guest_Hirshfeld_moment_muB": 0.0}, "PBEsol": {"guest_Hirshfeld_moment_muB": 0.0}, "RPBE": {"guest_Hirshfeld_moment_muB": 0.0}}], "at_the_interface": [{"form": "in place of Si, 1.0 Å from the plane", "such_places_per_nm2": 1.88, "r²SCAN": {"site_without_the_guest": {"neighbours": "1 N at a mean 2.10 Å, 4 Mo at a mean 2.62 Å and 8 Si at a mean 2.82 Å", "Voronoi_volume_A3": 13.2}, "guest_to_neighbours_A": {"N": [2.12], "Mo": [2.6, 2.69, 2.7, 2.82], "Si": [2.63, 2.7, 2.73, 2.78, 2.81, 2.81, 2.86, 3.17]}, "guest_Voronoi_volume_A3": 13.9, "largest_move_of_the_host_A": 0.39, "guest_Bader_charge_e": 1.4, "guest_Hirshfeld_moment_muB": 0.0, "segregation_energy_eV": -1.79}, "PBEsol": {"guest_Hirshfeld_moment_muB": 0.0}, "RPBE": {"guest_Hirshfeld_moment_muB": 0.0}}, {"form": "in place of Si, 0.6 Å from the plane", "such_places_per_nm2": 1.88, "r²SCAN": {"site_without_the_guest": {"neighbours": "1 N at a mean 1.77 Å", "Voronoi_volume_A3": 13.9}, "guest_to_neighbours_A": {"N": [1.85]}, "guest_Voronoi_volume_A3": 14.7, "largest_move_of_the_host_A": 0.13, "guest_Bader_charge_e": 1.51, "guest_Hirshfeld_moment_muB": 0.0, "segregation_energy_eV": -1.77}}, {"form": "in place of Si, 0.9 Å from the plane (the tightest site)", "such_places_per_nm2": 1.88, "r²SCAN": {"site_without_the_guest": {"neighbours": "1 N at a mean 1.91 Å, 5 Si at a mean 2.63 Å and 4 Mo at a mean 2.68 Å", "Voronoi_volume_A3": 12.8}, "guest_to_neighbours_A": {"N": [1.95], "Si": [2.51, 2.59, 2.68, 2.72, 2.87], "Mo": [2.6, 2.69, 2.78, 2.92]}, "guest_Voronoi_volume_A3": 13.6, "largest_move_of_the_host_A": 0.2, "guest_Bader_charge_e": 1.44, "guest_Hirshfeld_moment_muB": 0.0, "segregation_energy_eV": -1.65}}, {"form": "in place of Si, on the plane (the roomiest site)", "such_places_per_nm2": 1.88, "r²SCAN": {"site_without_the_guest": {"neighbours": "5 Si at a mean 2.67 Å, 4 Mo at a mean 2.60 Å and 4 N at a mean 3.47 Å", "Voronoi_volume_A3": 15.3}, "guest_off_that_site_A": 1.24, "guest_to_neighbours_A": {"N": [2.16, 2.41, 2.7], "Si": [2.64, 2.75, 2.79, 2.93, 2.97, 3.2], "Mo": [2.66, 2.85, 3.18]}, "guest_Voronoi_volume_A3": 15.3, "largest_move_of_the_host_A": 0.56, "guest_Bader_charge_e": 1.46, "guest_Hirshfeld_moment_muB": 0.0, "segregation_energy_eV": -1.62}}, {"form": "in place of Si, 0.6 Å from the plane", "such_places_per_nm2": 1.88, "r²SCAN": {"site_without_the_guest": {"neighbours": "1 N at a mean 1.77 Å and 3 Mo at a mean 2.65 Å", "Voronoi_volume_A3": 14.0}, "guest_off_that_site_A": 0.35, "guest_to_neighbours_A": {"N": [1.89], "Mo": [2.55, 2.74, 2.76, 3.02], "Si": [2.59, 2.6, 2.67, 2.83, 2.9]}, "guest_Voronoi_volume_A3": 14.1, "largest_move_of_the_host_A": 0.18, "guest_Bader_charge_e": 1.44, "guest_Hirshfeld_moment_muB": 0.32, "segregation_energy_eV": -1.62}}, {"form": "in place of Si, 0.3 Å from the plane", "such_places_per_nm2": 1.88, "r²SCAN": {"site_without_the_guest": {"neighbours": "5 Si at a mean 2.66 Å, 4 Mo at a mean 2.60 Å and 3 N at a mean 3.39 Å", "Voronoi_volume_A3": 15.1}, "guest_off_that_site_A": 0.97, "guest_to_neighbours_A": {"N": [2.31, 2.39], "Si": [2.53, 2.62, 2.7, 2.81, 2.99], "Mo": [2.69, 2.83, 2.92, 3.36]}, "guest_Voronoi_volume_A3": 16.0, "largest_move_of_the_host_A": 0.26, "guest_Bader_charge_e": 1.44, "guest_Hirshfeld_moment_muB": 0.0, "segregation_energy_eV": -1.36}}], "lowest_form": {"segregation_energy_eV": {"r²SCAN": -1.79, "PBEsol": -1.69, "RPBE": -1.66}, "agreement": "The methods agree on the sign. In r²SCAN, PBEsol and RPBE the interface binds the guest. They span 0.13 eV, or 7% of the largest."}, "cohesion": {"method": "The cell is parted between its two materials by 13 Å of vacuum, with a dipole correction, and relaxed. The change in the work of separation is the guest's energy on the faces less that in its lowest form at the interface (Rice and Wang's measure), so a positive one strengthens it and a negative one embrittles it. This is ideal brittle parting, with no plasticity, and it matters only as far as the guest gathers there. r²SCAN relaxed 4 of the potential's forms on the faces. The two materials stay joined at the cell's second interface.", "lab_check": "This sort missed its lab check, of the sign of a guest's effect on adhesion. With the guest in the lowest form that counted on either face, r²SCAN (in some cases r²SCAN+rVV10) had the right sign in 12 of 13 cases where it lowers a measured adhesion, and in 6 of 11 where it raises one (3 of 11 before we found values on oxides' faces unsound, and stopped counting them). With the guest kept on the wire's face those were 9 of 13 and 9 of 11. Most of the measurements are loose, and a bare face can be far more reactive than a real one.", "doubts": ["Some of these results are doubtful; see the notes after them."], "with_the_guest_on_the_face_of_the_wire": {"form": "in place of Si, in the outermost plane of the face of MoSi2", "r²SCAN": {"site_without_the_guest": {"neighbours": "4 Si at a mean 2.61 Å and 4 Mo at a mean 2.61 Å"}, "guest_to_neighbours_A": {"Si": [2.58, 2.61, 2.61, 2.68, 3.2, 3.21], "Mo": [2.65, 2.69, 2.7, 2.71]}, "largest_move_of_the_host_A": 0.09, "guest_Bader_charge_e": 1.26, "guest_Hirshfeld_moment_muB": 0.0, "change_in_work_function_eV": 0.15, "segregation_energy_eV": -1.2}, "PBEsol": {"guest_Hirshfeld_moment_muB": 0.0}, "RPBE": {"guest_Hirshfeld_moment_muB": 0.0}, "change_in_work_of_separation_eV_per_guest": {"r²SCAN": 0.59, "PBEsol": 0.49, "RPBE": 0.45}, "at_this_coverage": {"r²SCAN": {"J_m2": 0.18, "percent_of_the_clean_work": 7.9}}, "agreement": "The methods agree on the sign. In r²SCAN, PBEsol and RPBE it raises the work of separation of the interface. They span 0.14 eV, or 24% of the largest."}, "with_the_guest_on_the_face_of_the_other_material": {"form": "0.2 Å beyond the outermost plane of the face of Si3N4, with one Si site left empty on the other face", "r²SCAN": {"site_without_the_guest": {"neighbours": "4 Si at a mean 2.61 Å and 4 Mo at a mean 2.61 Å"}, "guest_to_neighbours_A": {"N": [1.98, 2.16, 2.23], "Si": [2.5, 2.82]}, "largest_move_of_the_host_A": 0.58, "guest_Bader_charge_e": 1.64, "guest_Hirshfeld_moment_muB": 1.18, "change_in_work_function_eV": -0.65}, "PBEsol": {"guest_Hirshfeld_moment_muB": 1.07}, "RPBE": {"guest_Hirshfeld_moment_muB": 1.1}, "at_this_coverage": {"r²SCAN": {"J_m2": 0.19, "percent_of_the_clean_work": 8.4}}}, "notes_on_the_results": {"doubts": ["So its faces are metastable, and the value of a guest that disturbs them is unsure by up to about 0.3 eV.", "The bare Si3N4 is rough and soft. "]}}, "structure": {"about": "The lowest form at the interface, relaxed in r²SCAN, in Å, from the guest outwards. The interface is normal to z.", "cell": [[6.765, 3.918, 0.0], [-6.787, 3.918, 0.0], [-1.081, -1.004, 25.682]], "atoms": "Ti 0.00 0.00 0.00; N 0.24 -0.18 2.10; Mo 2.27 1.23 -0.30; Si -0.93 1.16 2.17; Mo -2.34 1.32 -0.08; Si 2.22 -1.53 0.15; Mo 0.00 -2.68 -0.31; Si 1.11 0.62 -2.42; Si -2.35 -1.43 0.38; Si 0.08 2.77 0.44; Si -0.42 -1.87 2.05; Mo -1.16 -0.69 -2.47; Si 2.04 0.16 1.99; Si -1.15 1.90 -2.27; Si 1.12 -1.98 -2.40; N 0.02 2.60 2.19; N -2.15 -1.58 2.14; N 2.78 -1.51 1.93; Si -3.39 0.62 -2.35; Mo 1.13 3.22 -2.46; N -1.92 1.19 3.56; Mo 3.38 -0.69 -2.43; N 2.49 0.92 3.49; N 0.03 -2.69 3.52; Si -4.54 -0.10 -0.23; Si 4.55 -0.01 -0.23; Si 3.40 1.93 -2.45; Si -0.04 -0.03 -4.64; N 0.20 -0.17 4.89; Si -3.25 -1.57 3.45; Si -0.86 1.24 4.95; Si -3.65 1.44 3.38; Si -0.51 -1.80 4.91; Si 1.96 0.01 4.89; Si -0.03 2.58 -4.66; Mo 2.23 1.27 -4.68; Si 2.24 -1.33 -4.66; Si -2.27 -1.32 -4.66; Mo -2.29 1.29 -4.67; Mo -0.01 -2.64 -4.68; N -4.34 -0.18 3.31; N 0.17 2.68 4.91; N -2.28 -1.62 4.90; N 2.68 -1.61 4.85; Si 5.63 0.61 -2.42; Si 4.49 -0.03 -4.64; Si -4.54 -0.03 -4.65; N -1.85 1.26 6.37; N 2.47 0.85 6.33; N -0.03 -2.67 6.34; Si -6.09 -0.39 3.46; Mo -1.17 -0.67 -6.89; Si 1.10 0.65 -6.93; Si 1.10 -1.97 -6.91; Si -1.18 1.94 -6.93; Si -3.27 -1.62 6.33; Si -3.61 1.44 6.30; N -4.32 -0.19 6.30; Mo 3.35 -0.66 -6.90; Mo 1.09 3.26 -6.90; Si -3.42 0.65 -6.94; N 0.20 -0.19 7.80; Si 3.34 1.95 -6.90; Si -0.85 1.24 7.80; Si -0.51 -1.81 7.78; Si 1.97 0.00 7.77; N 0.18 2.68 7.76; N -2.27 -1.63 7.76; N 2.70 -1.62 7.74; Si -6.09 -0.37 6.33; Si 5.62 0.64 -6.93; Si -0.04 0.00 -9.14; Mo 2.20 1.33 -9.11; Mo -0.04 -2.62 -9.11; N -1.84 1.24 9.24; Mo -2.31 1.31 -9.14; Si -2.32 -1.31 -9.14; Si 2.21 -1.32 -9.18; N 2.48 0.86 9.19; Si -0.06 2.63 -9.20; N 0.00 -2.69 9.20; Si -3.25 -1.62 9.20; Si -3.60 1.43 9.18; N -4.31 -0.19 9.24; Si 4.45 0.00 -9.19; Si -4.58 0.01 -9.27; N 0.22 -0.20 10.77; Si -0.86 1.20 10.71; Si -0.45 -1.83 10.65; Si 1.96 0.04 10.65; N 0.19 2.60 10.57; N -2.19 -1.62 10.59; Si -6.07 -0.39 9.18; N 2.68 -1.58 10.58; Mo -1.20 -0.62 -11.25; Si 1.13 0.67 -11.29; Mo 3.35 -0.64 -11.33; Si -1.01 1.89 -11.77; Mo 1.04 3.34 -11.46; Si -3.36 0.68 -11.59; Si 0.87 -1.81 -11.96; N 2.52 0.99 11.95; N 0.10 -2.80 11.97; N -1.90 1.32 12.12; Si -3.10 -1.60 12.07; Si 3.32 1.85 -11.99; Si 5.57 0.74 -11.32; Si -3.68 1.56 12.06; N -4.28 -0.19 12.07; Si -6.04 -0.50 11.99"}, "run_times": ["relaxations with the learned potential PET-MAD, which propose the guest's sites, 3 runs (81 to 110 atoms): 58 to 287 s each on 16 vCPUs (AMD EPYC, Intel Xeon).", "r²SCAN relaxation, 21 runs (81 to 110 atoms): 67 to 1,170 s each on 8 vCPUs (AMD EPYC, AMD EPYC 9755, Intel Xeon).", "r²SCAN single point, with a search for lower electronic states, in the DFT code, 12 runs (81 to 110 atoms): 231 to 1,733 s each on 8 vCPUs (AMD EPYC, AMD EPYC 9755).", "PBEsol stresses of the perfect crystal, for its lattice, in the DFT code (3 atoms): 20 s on 16 vCPUs (AMD EPYC).", "PBEsol single point, with a search for lower electronic states, in the DFT code, 8 runs (81 to 110 atoms): 110 to 507 s each on 8 vCPUs (AMD EPYC, AMD EPYC 9755, Intel Xeon).", "RPBE stresses of the perfect crystal, for its lattice, in the DFT code (3 atoms): 19 s on 16 vCPUs (AMD EPYC).", "RPBE single point, with a search for lower electronic states, in the DFT code, 8 runs (81 to 110 atoms): 134 to 517 s each on 8 vCPUs (AMD EPYC, AMD EPYC 9755, Intel Xeon).", "r²SCAN single point, with a search for lower electronic states, in the DFT code, in which at least one calculation stopped for want of memory (110 atoms): 1,246 s on 8 vCPUs (AMD EPYC 9755).", "r²SCAN single point, with a search for lower electronic states, in the DFT code, 4 runs (110 to 432 atoms): 40 to 69 s each on one H100.", "PBEsol single point, with a search for lower electronic states, in the DFT code, 3 runs (110 to 432 atoms): 28 to 32 s each on one H100.", "RPBE single point, with a search for lower electronic states, in the DFT code, 3 runs (110 to 432 atoms): 21 to 32 s each on one H100.", "rev-vdW-DF2 stresses of the perfect crystal, for its lattice, in the DFT code (3 atoms): 36 s on 16 vCPUs (Intel Xeon).", "rev-vdW-DF2 single point, with a search for lower electronic states, in the DFT code, 2 runs (81 atoms): 227 to 442 s each on 8 vCPUs (AMD EPYC, Intel Xeon).", "r²SCAN relaxation (432 atoms): 16 s on one H100.", "rev-vdW-DF2 single point, with a search for lower electronic states, in the DFT code, 2 runs (432 atoms): 24 to 33 s each on one H100."]}